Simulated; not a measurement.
{"formula": "SrPt6P2", "space_group": "Pa-3", "property": "optical response and colour of a metal", "method": {"name": "r²SCAN", "program": "dft", "known_error": "In our tests on 21 metals, its reflectance near 633 nm missed the measured one by 4 percentage points in the median, but by 19 to 28 in copper, TiN and AuAl₂, and in an earlier test by 38 in VN."}, "notes": ["The spectrum is that of independent particles, without local fields or spin–orbit coupling. The free electrons' damping isn't calculated, but taken as 0.1 eV. The transitions between bands are smeared by 0.1 eV, and their lifetimes, which would smooth peaks and dips, are left out.", "A reflectance is a flat surface's at normal incidence, and the colour is that of its mirror reflection in daylight. They and ε are means over polarisations. The film is free-standing and has that mean ε, and the sunlight is AM1.5G. The sphere is far smaller than the wavelength, and a value for a range is a mean over photon energy.", "The lowest plasmon is taken as the first energy at which ε₁ rises through zero with an ε₂ under 2, or under 5 if that zero is sharp. The strongest peak of energy loss can lie far higher. Over 8 eV ε₁ often grazes zero, so the plasmon can be many eV wide, and another zero could have counted. Its energy hasn't been tested against measurement."], "structure": {"cell": {"a": 8.516}, "sites": [["Sr", "4a", 0, 0, 0], ["Pt", "24d", 0.0772, 0.158, 0.6562], ["P", "8c", 0.305, 0.305, 0.305]], "relaxed_in": "r²SCAN", "starting_structure": "a measured one from the Crystallography Open Database"}, "values": {"unscreened_plasma_energy_of_free_electrons_eV": 1.94, "lowest_plasmon_eV": 23.3, "interband_onset_eV": null, "reflectance_percent": {"450 nm": 47, "550 nm": 48, "633 nm": 55, "650 nm": 55}, "permittivity_at_633_nm": {"ε1": -1.4, "ε2": 19}, "interband_ε2": {"0.5 eV": 67, "0.75 eV": 46, "1 eV": 34, "1.25 eV": 31, "1.5 eV": 28, "2 eV": 18, "3 eV": 13, "5 eV": 6.9}, "plasmonic_quality_−ε1/ε2_at_633_nm": 0.07, "colour_CIELAB": {"L*": 76, "a*": 3, "b*": 3, "C*": 4}, "sunlight_absorbed_by_an_opaque_piece_percent": 45, "daylight_through_a_10_nm_film_percent": 27, "absorption_of_a_small_sphere_in_water_um2_per_um3": {"400 to 700 nm": 16, "700 to 1350 nm": 4.9}, "mean_interband_ε2_from_800_to_2500_nm": 39}, "ground_state": {"method": "r²SCAN", "program": "dft", "energy_above_hull_meV_per_atom": 0, "magnetic_order": "none"}, "notes_on_the_results": {"notes": ["The mean ε₁ first rises through zero at 0.17 eV, but with an ε₂ of 193 that is too damped to count as a plasmon. The lowest zero that is sharp, or has little loss, is the plasmon at 23.30 eV.", "The mean ε₂ of the transitions between bands is already over 1 at 0.3 eV, the lowest energy that is looked at, so no onset is given. A clear window, in which it stays under 1 just above the plasmon, is looked for only where the plasmon lies under 5 eV.", "The absorption of a small sphere of it in water has no strong, clear peak between 0.5 and 5 eV, but rises to 58 μm² per μm³ by 5 eV. The sphere's plasmon needs ε₁ near −3.5 and a small ε₂."]}, "run_times": {"this_property": ["r²SCAN single point with independent-particle optics (36 atoms, 5×5×5 k-mesh, 579 bands, k·p interpolation between the k-points): 2.0 min on 16 vCPUs (AMD EPYC)."]}}